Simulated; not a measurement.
{"formula": "Sr2CaAu", "space_group": "Pnma", "property": "relaxed structure and formation energy", "method": {"name": "r²SCAN", "program": "dft", "known_error": "On alloys and other crystals with few anions or none in our tests, it missed measured formation enthalpies by 0.05 eV per atom and volumes by 1.5% on average. Its competing phases and elements may have used any of our builds. Put on one zero, their energies agreed within 0.13 meV per atom in nine of ten, but about one magnetic run in fifty ended in another state."}, "notes": ["A learned potential took the relaxation's first steps, and DFT finished it. No distortion of lower symmetry was looked for, except any that an order of spins or orbitals brings, so the crystal may be unstable against one.", "The values with spin–orbit coupling rest on a further run, with no atom moved. All the others leave it out.", "The hull is built from a list of measured and predicted phases of these elements, in the same method. Most of those were relaxed by a learned potential and then loosely by DFT, which in a few left the potential's cell as it was.", "In our tests the cohesive energies of 22 transition metals missed by 0.4 eV per atom on average, and a compound carries its elements' errors in proportion.", "The states at the Fermi level are averaged over about 0.1 eV.", "The formation energy is relative to fcc Sr (ferromagnetic in r²SCAN, unlike the real metal; the moments lower that metal by about 8 meV per Sr atom), fcc Ca and fcc Au.", "Our list of phases has no other structure of this formula, so none was compared."], "values": {"formation_energy_eV_per_atom": -0.46, "energy_above_hull_meV_per_atom": 10, "cohesive_energy_eV_per_atom": 2.73, "band_gap_eV": 0.0, "states_at_fermi_level_per_eV_per_atom": 0.84, "unenhanced_sommerfeld_coefficient_mJ_per_K2_per_mol_of_atoms": 1.98, "density_g_per_cm3": 4.45, "volume_Å3_per_atom": 38.43, "magnetic_order": "none", "formation_energy_with_spin_orbit_eV_per_atom": -0.468, "band_gap_with_spin_orbit_eV": 0.0, "states_at_fermi_level_with_spin_orbit_per_eV_per_atom": 0.88, "dimensions_of_bonding": 3, "is_polar": false, "nearest_neighbours_Å": {"Ca–Au": 2.97, "Sr–Au": 3.24}, "neighbours": {"Sr": "3 Au (1 at 3.24, 1 at 3.30 and 1 at 3.70 Å), 6 Sr at 3.84 to 4.15 Å and 3 Ca (1 at 3.99, 1 at 4.06 and 1 at 4.16 Å)", "Ca": "2 Au at 2.97 and 3.00 Å (145° apart) and 6 Sr (2 at 3.99, 2 at 4.06 and 2 at 4.16 Å)", "Au": "2 Ca at 2.97 and 3.00 Å and 6 Sr (2 at 3.24, 2 at 3.30 and 2 at 3.70 Å)"}, "lowest_mixture_of_other_formulas": [{"formula": "Sr5Au2", "space_group": "C2/c", "share_of_atoms": 0.525, "formation_energy_eV_per_atom": -0.513, "structure_is_by_analogy": true}, {"formula": "Ca5Au2", "space_group": "C2/c", "share_of_atoms": 0.35, "formation_energy_eV_per_atom": -0.573, "structure_is_from": "the Materials Project"}, {"formula": "Sr", "share_of_atoms": 0.125}], "energy_above_that_mixture_meV_per_atom": 10}, "structure": {"cell": {"a": 8.002, "b": 10.584, "c": 7.261}, "sites": [["Sr", "8d", 0.1733, 0.0688, 0.173], ["Ca", "4c", 0.0455, 0.25, 0.6619], ["Au", "4c", 0.3736, 0.25, 0.4707]], "relaxed_in": "r²SCAN", "before_relaxation": {"source": "a calculated one from the Alexandria database", "space_group": "Pnma", "cell": {"a": 8.088, "b": 10.504, "c": 7.232}, "sites": [["Sr", "8d", 0.1763, 0.0662, 0.1689], ["Ca", "4c", 0.0424, 0.25, 0.6572], ["Au", "4c", 0.3733, 0.25, 0.47]]}}, "notes_on_the_results": {"notes": ["The relaxed crystal is itself among the listed phases, one from Alexandria.", "No moments survive from a start with parallel spins."]}, "run_times": {"relaxation_and_ground_state": ["The learned potential PET-MAD, first guess at the structure, which DFT may not use (16 atoms): 12 s on 4 vCPUs (AMD EPYC).", "r²SCAN single point, 2 runs (16 atoms): 25 s (72 k-points, light settings) and 94 s (24 k-points, spin-polarised) on 4 vCPUs (AMD EPYC).", "r²SCAN single point (16 atoms, 72 k-points, spin-polarised, light settings): 37 s on 16 vCPUs (AMD EPYC).", "r²SCAN relaxation, 2 runs (16 atoms): 24 s (72 k-points, 6 steps) and 24 s (144 k-points, 3 steps) on 16 vCPUs (AMD EPYC).", "r²SCAN single point with band energies (16 atoms, 72 k-points, bands at 90 k-points): 27 s on 16 vCPUs (AMD EPYC).", "r²SCAN single point with density of states (16 atoms, 36 k-points, 288-point k-mesh for the density of states): 19 s on 16 vCPUs (AMD EPYC).", "r²SCAN+SOC single point with density of states (16 atoms, 36 k-points, 288-point k-mesh for the density of states): 64 s on 16 vCPUs (AMD EPYC).", "Together these used 61 vCPU-minutes."]}}